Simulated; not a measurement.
{"formula": "Th(TeO3)2", "space_group": "P2_1/c", "property": "infrared spectrum", "method": {"name": "r²SCAN, from the harmonic vibrations at Γ and the Born charges", "program": "dft", "known_error": "In our tests of r²SCAN on 200 measured infrared and Raman lines of 41 crystals, half of the frequencies were within 1.6% and nine in ten within 7%, soft ones worst, but no intensity was compared with a measurement."}, "notes": ["By symmetry, the optical modes are 27Ag + 27Bg, seen in Raman spectra alone; and 26Au + 25Bu, seen in infrared spectra alone.", "Only a few kinds of bond are examined in naming a mode's motion, so it may also stretch others.", "The lines are at their harmonic, transverse frequencies. Stability away from Γ wasn't calculated. Intensities are areas, averaged over directions and for a mole of the formula as it's written. A relative one has the largest as 100, and is null where symmetry forbids the line. Brackets give the direction of the field that is absorbed. Only the main shares of the kinetic energy are given.", "The values leave out spin–orbit coupling.", "The remaining notes are on the crystal's structure and ground state.", "The gap in r²SCAN is typically 20 to 30% too narrow, by our tests."], "values": {"infrared_active_lines": 51, "strongest_line_cm-1": 608, "its_intensity_km_per_mol": 1382, "total_intensity_km_per_mol": 7780, "highest_polar_longitudinal_frequency_cm-1": 802, "lines": [{"frequency_cm-1": 41, "symmetry": "Au (∥ b)", "relative_intensity": 0, "raman_active": false, "kinetic_energy": "Te 46%, Th 41%"}, {"frequency_cm-1": 58, "symmetry": "Ag", "relative_intensity": null, "raman_active": true, "kinetic_energy": "Te 59%, Th 24%, O 16%", "motion": "shifts TeO₃ groups"}, {"frequency_cm-1": 58, "symmetry": "Au (∥ b)", "relative_intensity": 0, "raman_active": false, "kinetic_energy": "Th 55%, Te 32%"}, {"frequency_cm-1": 65, "symmetry": "Ag", "relative_intensity": null, "raman_active": true, "kinetic_energy": "O 56%, Te 32%"}, {"frequency_cm-1": 65, "symmetry": "Bu (⊥ b)", "relative_intensity": 1, "raman_active": false, "kinetic_energy": "Te 51%, Th 37%", "motion": "shifts TeO₃ groups"}, {"frequency_cm-1": 68, "symmetry": "Bg", "relative_intensity": null, "raman_active": true, "kinetic_energy": "Th 50%, Te 40%"}, {"frequency_cm-1": 69, "symmetry": "Ag", "relative_intensity": null, "raman_active": true, "kinetic_energy": "Th 50%, Te 37%"}, {"frequency_cm-1": 71, "symmetry": "Bg", "relative_intensity": null, "raman_active": true, "kinetic_energy": "O 59%, Te 28%", "motion": "shifts TeO₃ groups"}, {"frequency_cm-1": 79, "symmetry": "Bg", "relative_intensity": null, "raman_active": true, "kinetic_energy": "Te 58%, Th 31%", "motion": "shifts TeO₃ groups"}, {"frequency_cm-1": 81, "symmetry": "Au (∥ b)", "relative_intensity": 0, "raman_active": false, "kinetic_energy": "Te 69%, O 21%", "motion": "shifts TeO₃ groups"}, {"frequency_cm-1": 86, "symmetry": "Ag", "relative_intensity": null, "raman_active": true, "kinetic_energy": "Th 47%, Te 40%"}, {"frequency_cm-1": 92, "symmetry": "Bg", "relative_intensity": null, "raman_active": true, "kinetic_energy": "Te 40%, O 37%, Th 23%"}, {"frequency_cm-1": 95, "symmetry": "Bu (⊥ b)", "relative_intensity": 2, "raman_active": false, "kinetic_energy": "Te 50%, O 36%", "motion": "shifts TeO₃ groups"}, {"frequency_cm-1": 97, "symmetry": "Au (∥ b)", "relative_intensity": 2, "raman_active": false, "kinetic_energy": "O 53%, Te 38%", "motion": "shifts TeO₃ groups"}, {"frequency_cm-1": 98, "symmetry": "Bu (⊥ b)", "relative_intensity": 3, "raman_active": false, "kinetic_energy": "Te 55%, O 29%, Th 17%", "motion": "shifts TeO₃ groups"}, {"frequency_cm-1": 101, "symmetry": "Ag", "relative_intensity": null, "raman_active": true, "kinetic_energy": "Te 48%, O 38%", "motion": "shifts TeO₃ groups"}, {"frequency_cm-1": 108, "symmetry": "Au (∥ b)", "relative_intensity": 1, "raman_active": false, "kinetic_energy": "Te 55%, O 40%", "motion": "shifts TeO₃ groups"}, {"frequency_cm-1": 112, "symmetry": "Bu (⊥ b)", "relative_intensity": 0, "raman_active": false, "kinetic_energy": "Te 61%, O 24%, Th 16%", "motion": "shifts TeO₃ groups"}, {"frequency_cm-1": 119, "symmetry": "Bg", "relative_intensity": null, "raman_active": true, "kinetic_energy": "Te 74%, O 20%", "motion": "shifts TeO₃ groups"}, {"frequency_cm-1": 121, "symmetry": "Ag", "relative_intensity": null, "raman_active": true, "kinetic_energy": "Te 38%, O 35%, Th 27%"}, {"frequency_cm-1": 125, "symmetry": "Au (∥ b)", "relative_intensity": 0, "raman_active": false, "kinetic_energy": "Te 60%, O 26%", "motion": "shifts TeO₃ groups"}, {"frequency_cm-1": 127, "symmetry": "Ag", "relative_intensity": null, "raman_active": true, "kinetic_energy": "Te 63%, O 24%", "motion": "shifts TeO₃ groups"}, {"frequency_cm-1": 129, "symmetry": "Bg", "relative_intensity": null, "raman_active": true, "kinetic_energy": "Th 42%, Te 33%, O 25%"}, {"frequency_cm-1": 134, "symmetry": "Bg", "relative_intensity": null, "raman_active": true, "kinetic_energy": "Th 41%, Te 39%, O 20%"}, {"frequency_cm-1": 135, "symmetry": "Bu (⊥ b)", "relative_intensity": 0, "raman_active": false, "kinetic_energy": "O 50%, Te 35%"}, {"frequency_cm-1": 136, "symmetry": "Ag", "relative_intensity": null, "raman_active": true, "kinetic_energy": "O 50%, Te 31%, Th 19%"}, {"frequency_cm-1": 139, "symmetry": "Bu (⊥ b)", "relative_intensity": 0, "raman_active": false, "kinetic_energy": "O 57%, Te 29%"}, {"frequency_cm-1": 140, "symmetry": "Au (∥ b)", "relative_intensity": 2, "raman_active": false, "kinetic_energy": "Te 41%, O 32%, Th 27%"}, {"frequency_cm-1": 146, "symmetry": "Bg", "relative_intensity": null, "raman_active": true, "kinetic_energy": "Te 57%, O 36%", "motion": "shifts TeO₃ groups"}, {"frequency_cm-1": 149, "symmetry": "Bg", "relative_intensity": null, "raman_active": true, "kinetic_energy": "Te 68%, Th 19%", "motion": "shifts TeO₃ groups"}, {"frequency_cm-1": 155, "symmetry": "Au (∥ b)", "relative_intensity": 13, "raman_active": false, "kinetic_energy": "Th 45%, Te 31%, O 23%"}, {"frequency_cm-1": 158, "symmetry": "Bu (⊥ b)", "relative_intensity": 2, "raman_active": false, "kinetic_energy": "Te 41%, O 36%, Th 23%"}, {"frequency_cm-1": 160, "symmetry": "Ag", "relative_intensity": null, "raman_active": true, "kinetic_energy": "Te 58%, O 36%", "motion": "shifts TeO₃ groups"}, {"frequency_cm-1": 166, "symmetry": "Bg", "relative_intensity": null, "raman_active": true, "kinetic_energy": "O 44%, Th 34%, Te 22%"}, {"frequency_cm-1": 173, "symmetry": "Bu (⊥ b)", "relative_intensity": 4, "raman_active": false, "kinetic_energy": "Te 37%, O 34%, Th 29%"}, {"frequency_cm-1": 173, "symmetry": "Ag", "relative_intensity": null, "raman_active": true, "kinetic_energy": "O 42%, Te 38%, Th 21%"}, {"frequency_cm-1": 175, "symmetry": "Ag", "relative_intensity": null, "raman_active": true, "kinetic_energy": "O 40%, Th 33%, Te 27%"}, {"frequency_cm-1": 181, "symmetry": "Au (∥ b)", "relative_intensity": 6, "raman_active": false, "kinetic_energy": "O 93%", "motion": "turns TeO₃ groups"}, {"frequency_cm-1": 183, "symmetry": "Au (∥ b)", "relative_intensity": 2, "raman_active": false, "kinetic_energy": "Te 41%, O 38%, Th 21%"}, {"frequency_cm-1": 184, "symmetry": "Bu (⊥ b)", "relative_intensity": 2, "raman_active": false, "kinetic_energy": "O 69%, Th 19%", "motion": "turns TeO₃ groups"}, {"frequency_cm-1": 192, "symmetry": "Bg", "relative_intensity": null, "raman_active": true, "kinetic_energy": "O 77%", "motion": "turns TeO₃ groups"}, {"frequency_cm-1": 196, "symmetry": "Ag", "relative_intensity": null, "raman_active": true, "kinetic_energy": "O 63%, Te 19%, Th 18%"}, {"frequency_cm-1": 205, "symmetry": "Bu (⊥ b)", "relative_intensity": 4, "raman_active": false, "kinetic_energy": "O 77%", "motion": "turns TeO₃ groups"}, {"frequency_cm-1": 211, "symmetry": "Bu (⊥ b)", "relative_intensity": 20, "raman_active": false, "kinetic_energy": "O 63%, Th 23%"}, {"frequency_cm-1": 216, "symmetry": "Au (∥ b)", "relative_intensity": 5, "raman_active": false, "kinetic_energy": "O 72%, Th 20%", "motion": "turns TeO₃ groups"}, {"frequency_cm-1": 218, "symmetry": "Bg", "relative_intensity": null, "raman_active": true, "kinetic_energy": "O 78%, Te 17%", "motion": "turns TeO₃ groups"}, {"frequency_cm-1": 220, "symmetry": "Ag", "relative_intensity": null, "raman_active": true, "kinetic_energy": "O 94%", "motion": "turns TeO₃ groups"}, {"frequency_cm-1": 230, "symmetry": "Au (∥ b)", "relative_intensity": 0, "raman_active": false, "kinetic_energy": "O 86%", "motion": "turns TeO₃ groups"}, {"frequency_cm-1": 232, "symmetry": "Bg", "relative_intensity": null, "raman_active": true, "kinetic_energy": "O 91%", "motion": "turns TeO₃ groups"}, {"frequency_cm-1": 249, "symmetry": "Au (∥ b)", "relative_intensity": 0, "raman_active": false, "kinetic_energy": "O 88%", "motion": "turns TeO₃ groups"}, {"frequency_cm-1": 251, "symmetry": "Bu (⊥ b)", "relative_intensity": 23, "raman_active": false, "kinetic_energy": "O 87%", "motion": "turns TeO₃ groups"}, {"frequency_cm-1": 258, "symmetry": "Bg", "relative_intensity": null, "raman_active": true, "kinetic_energy": "O 82%", "motion": "turns TeO₃ groups"}, {"frequency_cm-1": 259, "symmetry": "Ag", "relative_intensity": null, "raman_active": true, "kinetic_energy": "O 85%", "motion": "turns TeO₃ groups"}, {"frequency_cm-1": 277, "symmetry": "Bu (⊥ b)", "relative_intensity": 10, "raman_active": false, "kinetic_energy": "O 93%", "motion": "turns TeO₃ groups"}, {"frequency_cm-1": 277, "symmetry": "Au (∥ b)", "relative_intensity": 0, "raman_active": false, "kinetic_energy": "O 90%", "motion": "bends TeO₃ groups"}, {"frequency_cm-1": 284, "symmetry": "Bg", "relative_intensity": null, "raman_active": true, "kinetic_energy": "O 94%", "motion": "bends TeO₃ groups"}, {"frequency_cm-1": 289, "symmetry": "Ag", "relative_intensity": null, "raman_active": true, "kinetic_energy": "O 94%", "motion": "stretches Th–O"}, {"frequency_cm-1": 295, "symmetry": "Au (∥ b)", "relative_intensity": 10, "raman_active": false, "kinetic_energy": "O 92%", "motion": "stretches Th–O"}, {"frequency_cm-1": 295, "symmetry": "Ag", "relative_intensity": null, "raman_active": true, "kinetic_energy": "O 91%", "motion": "stretches Th–O"}, {"frequency_cm-1": 301, "symmetry": "Bu (⊥ b)", "relative_intensity": 8, "raman_active": false, "kinetic_energy": "O 92%", "motion": "bends TeO₃ groups"}, {"frequency_cm-1": 314, "symmetry": "Bg", "relative_intensity": null, "raman_active": true, "kinetic_energy": "O 92%", "motion": "stretches Th–O"}, {"frequency_cm-1": 316, "symmetry": "Bu (⊥ b)", "relative_intensity": 6, "raman_active": false, "kinetic_energy": "O 91%", "motion": "bends TeO₃ groups"}, {"frequency_cm-1": 320, "symmetry": "Bg", "relative_intensity": null, "raman_active": true, "kinetic_energy": "O 94%", "motion": "bends TeO₃ groups"}, {"frequency_cm-1": 321, "symmetry": "Au (∥ b)", "relative_intensity": 0, "raman_active": false, "kinetic_energy": "O 93%", "motion": "bends TeO₃ groups"}, {"frequency_cm-1": 325, "symmetry": "Au (∥ b)", "relative_intensity": 5, "raman_active": false, "kinetic_energy": "O 90%", "motion": "bends TeO₃ groups"}, {"frequency_cm-1": 328, "symmetry": "Ag", "relative_intensity": null, "raman_active": true, "kinetic_energy": "O 89%", "motion": "bends TeO₃ groups"}, {"frequency_cm-1": 330, "symmetry": "Bu (⊥ b)", "relative_intensity": 37, "raman_active": false, "kinetic_energy": "O 90%", "motion": "bends TeO₃ groups"}, {"frequency_cm-1": 334, "symmetry": "Ag", "relative_intensity": null, "raman_active": true, "kinetic_energy": "O 94%", "motion": "bends TeO₃ groups"}, {"frequency_cm-1": 348, "symmetry": "Bg", "relative_intensity": null, "raman_active": true, "kinetic_energy": "O 92%", "motion": "bends TeO₃ groups"}, {"frequency_cm-1": 367, "symmetry": "Bu (⊥ b)", "relative_intensity": 12, "raman_active": false, "kinetic_energy": "O 92%", "motion": "bends TeO₃ groups"}, {"frequency_cm-1": 367, "symmetry": "Bg", "relative_intensity": null, "raman_active": true, "kinetic_energy": "O 89%", "motion": "bends TeO₃ groups"}, {"frequency_cm-1": 369, "symmetry": "Ag", "relative_intensity": null, "raman_active": true, "kinetic_energy": "O 92%", "motion": "bends TeO₃ groups"}, {"frequency_cm-1": 370, "symmetry": "Au (∥ b)", "relative_intensity": 5, "raman_active": false, "kinetic_energy": "O 90%", "motion": "bends TeO₃ groups"}, {"frequency_cm-1": 386, "symmetry": "Au (∥ b)", "relative_intensity": 0, "raman_active": false, "kinetic_energy": "O 90%", "motion": "bends TeO₃ groups"}, {"frequency_cm-1": 388, "symmetry": "Bg", "relative_intensity": null, "raman_active": true, "kinetic_energy": "O 92%", "motion": "bends TeO₃ groups"}, {"frequency_cm-1": 390, "symmetry": "Ag", "relative_intensity": null, "raman_active": true, "kinetic_energy": "O 91%", "motion": "bends TeO₃ groups"}, {"frequency_cm-1": 395, "symmetry": "Bu (⊥ b)", "relative_intensity": 6, "raman_active": false, "kinetic_energy": "O 93%", "motion": "bends TeO₃ groups"}, {"frequency_cm-1": 461, "symmetry": "Ag", "relative_intensity": null, "raman_active": true, "kinetic_energy": "O 93%", "motion": "bends TeO₃ groups"}, {"frequency_cm-1": 469, "symmetry": "Au (∥ b)", "relative_intensity": 44, "raman_active": false, "kinetic_energy": "O 89%", "motion": "bends TeO₃ groups"}, {"frequency_cm-1": 476, "symmetry": "Bg", "relative_intensity": null, "raman_active": true, "kinetic_energy": "O 93%", "motion": "bends TeO₃ groups"}, {"frequency_cm-1": 483, "symmetry": "Bu (⊥ b)", "relative_intensity": 0, "raman_active": false, "kinetic_energy": "O 92%", "motion": "bends TeO₃ groups"}, {"frequency_cm-1": 608, "symmetry": "Bu (⊥ b)", "relative_intensity": 100, "raman_active": false, "kinetic_energy": "O 91%", "motion": "stretches Te–O antisymmetrically"}, {"frequency_cm-1": 610, "symmetry": "Au (∥ b)", "relative_intensity": 2, "raman_active": false, "kinetic_energy": "O 91%", "motion": "stretches Te–O antisymmetrically"}, {"frequency_cm-1": 628, "symmetry": "Bg", "relative_intensity": null, "raman_active": true, "kinetic_energy": "O 89%", "motion": "stretches Te–O antisymmetrically"}, {"frequency_cm-1": 630, "symmetry": "Ag", "relative_intensity": null, "raman_active": true, "kinetic_energy": "O 89%", "motion": "stretches Te–O antisymmetrically"}, {"frequency_cm-1": 644, "symmetry": "Au (∥ b)", "relative_intensity": 73, "raman_active": false, "kinetic_energy": "O 90%", "motion": "stretches Te–O antisymmetrically"}, {"frequency_cm-1": 644, "symmetry": "Bu (⊥ b)", "relative_intensity": 29, "raman_active": false, "kinetic_energy": "O 90%", "motion": "stretches Te–O antisymmetrically"}, {"frequency_cm-1": 653, "symmetry": "Ag", "relative_intensity": null, "raman_active": true, "kinetic_energy": "O 92%", "motion": "stretches Te–O antisymmetrically"}, {"frequency_cm-1": 659, "symmetry": "Au (∥ b)", "relative_intensity": 9, "raman_active": false, "kinetic_energy": "O 90%", "motion": "stretches Te–O antisymmetrically"}, {"frequency_cm-1": 662, "symmetry": "Ag", "relative_intensity": null, "raman_active": true, "kinetic_energy": "O 91%", "motion": "stretches Te–O antisymmetrically"}, {"frequency_cm-1": 663, "symmetry": "Bg", "relative_intensity": null, "raman_active": true, "kinetic_energy": "O 91%", "motion": "stretches Te–O antisymmetrically"}, {"frequency_cm-1": 669, "symmetry": "Bu (⊥ b)", "relative_intensity": 64, "raman_active": false, "kinetic_energy": "O 90%", "motion": "stretches Te–O antisymmetrically"}, {"frequency_cm-1": 675, "symmetry": "Bg", "relative_intensity": null, "raman_active": true, "kinetic_energy": "O 92%", "motion": "stretches Te–O antisymmetrically"}, {"frequency_cm-1": 686, "symmetry": "Ag", "relative_intensity": null, "raman_active": true, "kinetic_energy": "O 90%", "motion": "stretches Te–O antisymmetrically"}, {"frequency_cm-1": 727, "symmetry": "Au (∥ b)", "relative_intensity": 7, "raman_active": false, "kinetic_energy": "O 93%", "motion": "stretches Te–O antisymmetrically"}, {"frequency_cm-1": 730, "symmetry": "Bu (⊥ b)", "relative_intensity": 19, "raman_active": false, "kinetic_energy": "O 91%", "motion": "stretches Te–O antisymmetrically"}, {"frequency_cm-1": 753, "symmetry": "Bu (⊥ b)", "relative_intensity": 16, "raman_active": false, "kinetic_energy": "O 94%", "motion": "stretches Te–O"}, {"frequency_cm-1": 757, "symmetry": "Au (∥ b)", "relative_intensity": 3, "raman_active": false, "kinetic_energy": "O 94%", "motion": "stretches Te–O symmetrically"}, {"frequency_cm-1": 757, "symmetry": "Bg", "relative_intensity": null, "raman_active": true, "kinetic_energy": "O 93%", "motion": "stretches Te–O"}, {"frequency_cm-1": 762, "symmetry": "Bu (⊥ b)", "relative_intensity": 1, "raman_active": false, "kinetic_energy": "O 94%", "motion": "stretches Te–O symmetrically"}, {"frequency_cm-1": 762, "symmetry": "Ag", "relative_intensity": null, "raman_active": true, "kinetic_energy": "O 94%", "motion": "stretches Te–O symmetrically"}, {"frequency_cm-1": 764, "symmetry": "Au (∥ b)", "relative_intensity": 1, "raman_active": false, "kinetic_energy": "O 94%", "motion": "stretches Te–O symmetrically"}, {"frequency_cm-1": 773, "symmetry": "Bg", "relative_intensity": null, "raman_active": true, "kinetic_energy": "O 93%", "motion": "stretches Te–O"}, {"frequency_cm-1": 789, "symmetry": "Ag", "relative_intensity": null, "raman_active": true, "kinetic_energy": "O 95%", "motion": "stretches Te–O symmetrically"}, {"frequency_cm-1": 795, "symmetry": "Bg", "relative_intensity": null, "raman_active": true, "kinetic_energy": "O 93%", "motion": "stretches Te–O"}]}, "structure": {"cell": {"a": 7.228, "b": 11.294, "c": 8.701, "beta": 124.44}, "sites": [["Th", "4e", 0.2497, 0.0928, 0.0086], ["Te", "4e", 0.2231, 0.074, 0.4576], ["Te", "4e", 0.3014, 0.7222, 0.5654], ["O", "4e", 0.0306, 0.0194, 0.707], ["O", "4e", 0.0716, 0.2192, 0.3967], ["O", "4e", 0.1147, 0.5979, 0.5473], ["O", "4e", 0.3468, 0.0984, 0.3182], ["O", "4e", 0.4625, 0.7478, 0.3205], ["O", "4e", 0.4926, 0.5994, 0.5838]], "relaxed_in": "r²SCAN", "starting_structure": "a calculated one from the Materials Project"}, "ground_state": {"method": "r²SCAN", "program": "dft", "energy_above_hull_meV_per_atom": 0, "magnetic_order": "none"}, "notes_on_the_results": {"notes": ["The Born charges, as means over directions and each element's atoms, are 5.96 for Th, 3.63 for Te and −2.20 for O. A line's dipole needn't follow from the mean Born charges, since their principal values run from 2.74 to 4.40 for Te and from −4.11 to −0.90 for O."]}, "run_times": {"this_property": ["r²SCAN DFPT Γ-point phonons, permittivity and Born charges with their ground state (36 atoms, 20 k-points, further k-points of its own for the field's response): 2.7 min on 16 vCPUs (Intel Xeon)."]}}